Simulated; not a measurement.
{"film": "amorphous In–Ga–Zn oxide (In:Ga:Zn = 1:4:1)", "defect": "an oxygen vacancy", "method": "Plane-wave PAW DFT in VASP 6.6.1, with the potentials In_d, Ga_d_GW, Zn, O and H, at 450 eV, in a periodic amorphous cell of about 72 metal atoms, made self-consistent at the one k-point (¼, ¼, ¼). Each run begins with a rough one in PBEsol, which in a charged cell gives a BRMIX warning, as it starts from neutral atoms. Every run is a single point at a structure that r²SCAN relaxed in our DFT code, in a cell that a learned potential had quenched. A defect's structure is a minimum from a search about one site. It needn't be the lowest there, nor its charge the stable one. The cell has one defect for about 100 O, and a uniform background cancels any charge. Its O are matched to the perfect film's by the least movement, which also names any vacant site, and a distance from the defect is from the nearest of that site and its H. r²SCAN and LAK are meta-GGAs, and HSE06 is a screened hybrid. A hyperfine coupling, as ESR or ENDOR sees it, is between the cell's one unpaired electron and a nucleus, with the atoms at rest, scalar relativity and no spin–orbit coupling. It has an isotropic (Fermi contact) part and a dipolar one, and its principal values include both. The core's polarisation is included for O, and left out for the metals. The nuclear g-factors are 5.586 for ¹H, −0.758 for ¹⁷O, 1.231 for ¹¹⁵In, 1.344 for ⁶⁹Ga and 0.350 for ⁶⁷Zn, from PySCF's table. An atom's spin is that within its own sphere, so the atoms' spins add up to less than one, and H's small sphere holds only about 37% of a neutral H atom's. The spread is the share of the atoms over which the spin lies, by the participation ratio of their spins' sizes. The pattern's standard deviation is that in field of all the ESR lines together, resolved splittings included, from the couplings of all the cell's In, Ga and H, taken as those isotopes, over all directions, at a g of 2 and in a much greater field. It isn't one line's width, and where one nucleus gives most of it, ESR may see separate lines. In, Ga and Zn count as bonded to O within 2.65, 2.35 and 2.5 Å, and to H within 2.45, 2.2 and 2.25, and H to O within 1.3.", "film's_making": "The film is modelled by 8 cubic, periodic and stoichiometric cells of 174 atoms, with no surface and no hydrogen of their own. A learned potential cooled each from a melt, at 10 K/ps from 1,900 to 700 K, at no pressure. r²SCAN relaxed the cells to zero pressure, though a cube keeps a shear stress of about 1 GPa, and aged them: it put a vacancy (neutral, and +2) or a proton at each O, or a hydride beside each metal atom, relaxed, undid that and relaxed again, and kept any form that was over 0.04 eV lower with no O–O or metal–metal bond. A wider search can still find lower ones. A sputtered or ALD film isn't made so, and its structure may differ.", "known_errors": "Such a form is almost never the stable one, and many sites have none. Of about 2,100, 99% lay over the mean of the two neighbouring charges in HSE06, and a neutral H atom by 1.7 to 3.2 eV. In eight small radicals in r²SCAN, each element's largest principal values were on average within 3% of those of PySCF with all electrons. In another, whose spin lies in a p orbital of O, r²SCAN's isotropic part there was 50% too large, and HSE06's 4%. At a Zn with spin in its d shell, the core's term that is left out can exceed the isotropic coupling. In six defects' cells in r²SCAN, four k-points moved the largest isotropic coupling by at most 3%, though in three the gap closed, so a larger cell, which wasn't tried, might not hold the electron so. LAK's and HSE06's values are at r²SCAN's structure, and would differ at their own. No second code has repeated a film.", "lab_check": "Against the largest principal values at ten nuclei, of interstitial Zn in ZnSe, H in CaF₂, muonium in MgO and the radicals ZnH, GaO and InO, HSE06's median miss was 5%, with eight within 30%, which passes our bars of 15% and three quarters. r²SCAN's was 5%, and LAK's 6%. But the only Ga and In among them, in GaO and InO, were 46 and 68% too small in HSE06, 30 and 44% in r²SCAN, and 10 and 12% in LAK. We found no measured coupling of a vacancy, or in a film.", "series": "Hyperfine couplings: oxygen vacancies in amorphous In–Ga–Zn oxide (In:Ga:Zn = 1:4:1)", "cell": {"name": "cell 7, site 170", "atoms_with_no_defect": "In12 Ga48 Zn12 O102", "side_Å": 12.89, "film's_density_g/cm³": 5.53}, "charge": "+1", "metals_about_the_vacant_site_in_the_perfect_film": "Ga2Zn", "atoms_within_4_Å_of_the_defect_or_described_below,_by_their_numbers_in_this_cell,_xyz_in_Å": "the vacant site: 0.00 0.00 0.00; Ga 27: 1.54 0.46 -0.84; Ga 22: -1.34 1.31 0.34; Zn 67: -0.23 -2.00 0.88; O 158: 1.17 -1.08 1.94; O 149: -1.64 -2.20 -0.53; O 148: 0.93 0.90 -2.55; O 79: -2.95 0.57 -0.13; O 155: -1.44 2.41 -1.09; O 115: 2.87 -0.83 -0.63; O 116: -1.37 1.85 2.05; O 87: 2.47 2.04 -0.65; O 103: 0.99 -3.30 0.01; O 130: 0.42 -2.00 -2.79; Zn 68: -0.98 1.77 -3.01; Zn 66: -3.45 -1.21 -0.24; In 7: 2.75 -2.19 1.06; Ga 49: -1.24 -2.64 -2.35; O 108: -1.28 -2.98 2.15; Ga 45: 0.81 -0.87 3.75; O 160: -1.05 -0.60 3.76; In 0: 1.92 2.87 -2.63", "about_this_form": ["A wider search in r²SCAN has since found a lower form at this site and charge."], "electrons": "one more than O²⁻, OH⁻, H⁻ and H₂ need", "energy_over_the_mean_of_the_two_neighbouring_charges'_forms_in_HSE06_in_dft,_which_is_positive_if_this_form_is_never_the_stable_one_eV": 1.0, "spin's_spread": {"r²SCAN": 0.047, "LAK": 0.05, "HSE06": 0.043}, "atom_with_the_most_spin_in_its_sphere": {"r²SCAN": "Ga 27", "LAK": "Ga 27", "HSE06": "Ga 27"}, "nuclei,_which_are_any_H_and_the_atoms_with_the_most_spin_or_contact_density": [{"nucleus": "⁶⁹Ga of atom 27", "neighbours": "O at 1.84, 1.87 and 1.87 Å; nearest metal In at 3.03 Å", "from_the_defect_Å": 1.81, "in_the_perfect_film": "O at 1.82, 1.85, 1.88 and 1.88 Å; nearest metal In at 3.06 Å", "moved_from_there_Å": 0.05, "spin_in_s,_p_and_d": {"r²SCAN": "0.070 0.085 0.007", "LAK": "0.069 0.081 0.006", "HSE06": "0.070 0.086 0.008"}, "isotropic_coupling_MHz": {"r²SCAN": 1345, "LAK": 1350, "HSE06": 1316}, "principal_values_MHz": {"r²SCAN": [1288, 1292, 1456], "LAK": [1290, 1294, 1466], "HSE06": [1257, 1261, 1429]}}, {"nucleus": "⁶⁹Ga of atom 22", "neighbours": "O at 1.79, 1.81 and 1.83 Å; nearest metal Ga at 2.92 Å", "from_the_defect_Å": 1.91, "in_the_perfect_film": "O at 1.83, 1.83, 1.85 and 1.85 Å; nearest metal Ga at 2.88 Å", "moved_from_there_Å": 0.1, "spin_in_s,_p_and_d": {"r²SCAN": "0.029 0.052 0.011", "LAK": "0.027 0.049 0.011", "HSE06": "0.029 0.055 0.012"}, "isotropic_coupling_MHz": {"r²SCAN": 546, "LAK": 527, "HSE06": 526}, "principal_values_MHz": {"r²SCAN": [506, 511, 623], "LAK": [484, 489, 607], "HSE06": [485, 490, 604]}}, {"nucleus": "¹⁷O of atom 148", "neighbours_(and_how_many_O_each_metal_has)": "Ga at 1.87 Å (3 O), Zn at 2.14 Å (5 O), In at 2.21 Å (5 O), In at 2.32 Å (5 O)", "from_the_defect_Å": 2.86, "in_the_perfect_film": "Ga at 1.88 Å (4 O), Zn at 2.16 Å (5 O), In at 2.22 Å (6 O), In at 2.27 Å (5 O)", "moved_from_there_Å": 0.15, "spin_in_s,_p_and_d": {"r²SCAN": "0.004 0.053 0.000", "LAK": "0.004 0.057 0.000", "HSE06": "0.004 0.052 0.000"}, "isotropic_coupling_MHz": {"r²SCAN": -37.2, "LAK": -39.0, "HSE06": -36.3}, "principal_values_MHz": {"r²SCAN": [-26.3, -26.5, -58.7], "LAK": [-28.2, -28.5, -60.3], "HSE06": [-25.5, -25.8, -57.8]}}, {"nucleus": "¹⁷O of atom 155", "neighbours_(and_how_many_O_each_metal_has)": "Ga at 1.81 Å (3 O), Ga at 1.93 Å (5 O), Zn at 2.07 Å (5 O), Ga at 2.28 Å (5 O)", "from_the_defect_Å": 3.01, "in_the_perfect_film": "Ga at 1.85 Å (4 O), Ga at 1.93 Å (5 O), Zn at 2.07 Å (5 O), Ga at 2.17 Å (5 O)", "moved_from_there_Å": 0.06, "spin_in_s,_p_and_d": {"r²SCAN": "0.003 0.049 0.000", "LAK": "0.003 0.052 0.000", "HSE06": "0.003 0.047 0.000"}, "isotropic_coupling_MHz": {"r²SCAN": -22.5, "LAK": -24.6, "HSE06": -21.3}, "principal_values_MHz": {"r²SCAN": [-12.5, -12.6, -42.5], "LAK": [-14.5, -14.8, -44.3], "HSE06": [-11.5, -11.6, -40.6]}}, {"nucleus": "⁶⁷Zn of atom 67", "neighbours": "O at 1.91, 1.98, 1.99 and 2.00 Å; nearest metal In at 2.99 Å", "from_the_defect_Å": 2.2, "in_the_perfect_film": "O at 1.95, 2.02, 2.04, 2.09 and 2.10 Å; nearest metal In at 3.00 Å", "moved_from_there_Å": 0.2, "spin_in_s,_p_and_d": {"r²SCAN": "-0.002 -0.001 0.009", "LAK": "-0.002 -0.001 0.010", "HSE06": "-0.001 0.000 0.006"}, "isotropic_coupling_MHz": {"r²SCAN": -6.5, "LAK": -8.7, "HSE06": -3.6}, "principal_values_MHz": {"r²SCAN": [-5.3, -5.6, -8.6], "LAK": [-7.5, -7.8, -10.8], "HSE06": [-2.4, -3.2, -5.3]}}, {"nucleus": "¹¹⁵In of atom 0", "neighbours": "O at 2.09, 2.12, 2.19, 2.21 and 2.21 Å; nearest metal Ga at 3.03 Å", "from_the_defect_Å": 4.35, "in_the_perfect_film": "O at 2.11, 2.14, 2.21, 2.22, 2.32 and 2.48 Å; nearest metal Ga at 3.06 Å", "moved_from_there_Å": 0.22, "spin_in_s,_p_and_d": {"r²SCAN": "0.003 0.001 0.000", "LAK": "0.003 0.001 0.000", "HSE06": "0.003 0.001 0.000"}, "isotropic_coupling_MHz": {"r²SCAN": 104, "LAK": 83, "HSE06": 97}, "principal_values_MHz": {"r²SCAN": [103, 103, 107], "LAK": [81, 82, 85], "HSE06": [96, 96, 99]}}], "ESR_pattern's_standard_deviation_mT": {"whole": {"r²SCAN": 59.1, "LAK": 58.7, "HSE06": 57.6}, "without_the_nucleus_that_adds_most": {"r²SCAN": 24.5, "LAK": 22.9, "HSE06": 23.4}}, "run_times": ["r²SCAN single point with spin, and hyperfine couplings, in VASP (173 atoms): 1,845 s on 16 vCPUs (AMD EPYC).", "LAK single point with spin, and hyperfine couplings, in VASP (173 atoms): 2,006 s on 16 vCPUs (AMD EPYC).", "HSE06 single point with spin, and hyperfine couplings, in VASP (173 atoms): 3,863 s on 32 vCPUs (AMD EPYC)."]}